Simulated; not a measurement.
{"series": "On the (110) face of a rutile difluoride, GeCl₄ hands one Cl to a metal atom, and leaves with one of the surface's halogen atoms", "what_changes": "the compound", "about": "These values are gathered from the members' own records, and the series may have further members that aren't given here. A pair of members is compared in the methods that have both. The methods disagree on it if two put it in opposite orders, each by more than any stated margin, and it's otherwise too close to tell if one is within that margin. Signs are counted likewise. A percentage is null where the mean size is within the margin. Agreement between methods doesn't show that they're right.", "quantities": [{"quantity": "the largest rise on the whole way from the reactants to the products, any desorption included, in eV", "methods_and_checks": ["A model of a step in thermal atomic layer etching. Materials and reagents are varied systematically, so this pair needn't be a known or workable etch. A star marks what is bound to the surface. Each gas is the one written molecule, though some would condense or form dimers, as those of Al and Ga do strongly. Plane-wave PAW DFT on slabs in the DFT code, with no zero-point terms. A learned potential proposed the structures, r²SCAN+rVV10 converged them, and any other method is a single point on those. This sort missed our check against the temperatures at which chlorosilanes begin to exchange Cl for F on fluoride powders, which tests only an order. Over 14 cases, the path's highest point over the free reagent in r²SCAN+rVV10 put 16 of 22 like pairs (73%) in the measured order, where the mark was 75% and chance gives 50%. No other reagent or sort of surface was tested. Si(CH₃)₄, which doesn't react, lay above SiCl₄ on 5 of the 5 fluorides that have both values, where the mark was 5 of 6. No single step's measured barrier was found. RPBE has no dispersion term, so can put a state that dispersion binds, as it does a large adsorbed molecule, far too high. The methods' agreement is therefore also counted without it. A search with twice the effort and another seed led DFT to a highest saddle or a product over 0.1 eV lower in 8 of 28 repeated cases (by up to 1.19 eV), and to another sort of outcome in 3. On bare oxides alone, it found a lower one in 4 of 7. "], "members": [{"member": "MgF₂", "note": "F* + GeCl₄ → Cl* + GeFCl₃. Ge goes to a bridging F that isn't bonded to that Mg atom. In r²SCAN+rVV10 this path's own products lie 0.7 eV above the saddle. Once the gas had left, the ligand moved to another atom. Only a part of the step has a saddle, so this path may rise further.", "r²SCAN+rVV10": 1.19, "HSE06-D3(BJ)": 1.24, "rev-vdW-DF2": 1.13, "RPBE": 0.8, "ωB97M-V": 1.16}, {"member": "ZnF₂", "note": "F* + GeCl₄ → Cl* + GeFCl₃. Ge goes to a bridging F that isn't bonded to that Zn atom. In r²SCAN+rVV10 this path's own products lie 0.3 eV above the saddle. In r²SCAN+rVV10 it is the leaving molecule's desorption (with any later settling of the surface), after the exchange, from the most strongly bound state that a separate search found, into which no path was calculated. Along the path alone it's 0.85 eV. Its own record lists a doubt.", "r²SCAN+rVV10": 1.0, "HSE06-D3(BJ)": 0.89, "rev-vdW-DF2": 0.72, "RPBE": 0.92, "ωB97M-V": 0.93}], "agreement": {"margin": 0.03, "all methods but RPBE": {"on_each_member's_sign": {"agree": 2, "disagree": 0}, "on_each_pair's_order": {"agree": 1, "disagree": 0}}, "all methods": {"on_each_member's_sign": {"agree": 2, "disagree": 0}, "on_each_pair's_order": {"agree": 0, "disagree": 1}}, "HSE06-D3(BJ) against r²SCAN+rVV10": {"on_each_member's_sign": {"agree": 2, "disagree": 0}, "on_each_pair's_order": {"agree": 1, "disagree": 0}, "mean_difference": -0.03, "mean_absolute_difference_as_percent_of_the_mean_size": 7.3, "mean_absolute_difference_in_changes_between_members_as_percent_of_their_mean_size": 84.2}, "rev-vdW-DF2 against r²SCAN+rVV10": {"on_each_member's_sign": {"agree": 2, "disagree": 0}, "on_each_pair's_order": {"agree": 1, "disagree": 0}, "mean_difference": -0.17, "mean_absolute_difference_as_percent_of_the_mean_size": 15.5, "mean_absolute_difference_in_changes_between_members_as_percent_of_their_mean_size": 115.8}, "ωB97M-V against r²SCAN+rVV10": {"on_each_member's_sign": {"agree": 2, "disagree": 0}, "on_each_pair's_order": {"agree": 1, "disagree": 0}, "mean_difference": -0.05, "mean_absolute_difference_as_percent_of_the_mean_size": 4.6, "mean_absolute_difference_in_changes_between_members_as_percent_of_their_mean_size": 21.1}, "RPBE against r²SCAN+rVV10": {"on_each_member's_sign": {"agree": 2, "disagree": 0}, "on_each_pair's_order": {"agree": 0, "disagree": 1}, "mean_difference": -0.235, "mean_absolute_difference_as_percent_of_the_mean_size": 21.5, "mean_absolute_difference_in_changes_between_members_as_percent_of_their_mean_size": 163.2}}}, {"quantity": "the adsorption energy, in eV", "methods_and_checks": ["A model of a step in thermal atomic layer etching. Materials and reagents are varied systematically, so this pair needn't be a known or workable etch. A star marks what is bound to the surface. Each gas is the one written molecule, though some would condense or form dimers, as those of Al and Ga do strongly. Plane-wave PAW DFT on slabs in the DFT code, with no zero-point terms. A learned potential proposed the structures, r²SCAN+rVV10 converged them, and any other method is a single point on those. This sort missed our check against the temperatures at which chlorosilanes begin to exchange Cl for F on fluoride powders, which tests only an order. Over 14 cases, the path's highest point over the free reagent in r²SCAN+rVV10 put 16 of 22 like pairs (73%) in the measured order, where the mark was 75% and chance gives 50%. No other reagent or sort of surface was tested. Si(CH₃)₄, which doesn't react, lay above SiCl₄ on 5 of the 5 fluorides that have both values, where the mark was 5 of 6. No single step's measured barrier was found. RPBE has no dispersion term, so can put a state that dispersion binds, as it does a large adsorbed molecule, far too high. The methods' agreement is therefore also counted without it. A search with twice the effort and another seed led DFT to a highest saddle or a product over 0.1 eV lower in 8 of 28 repeated cases (by up to 1.19 eV), and to another sort of outcome in 3. On bare oxides alone, it found a lower one in 4 of 7. "], "members": [{"member": "MgF₂", "note": "F* + GeCl₄ → Cl* + GeFCl₃. Once the gas had left, the ligand moved to another atom.", "r²SCAN+rVV10": -0.77, "HSE06-D3(BJ)": -0.84, "rev-vdW-DF2": -0.6, "RPBE": 0.21, "ωB97M-V": -0.75}, {"member": "ZnF₂", "note": "F* + GeCl₄ → Cl* + GeFCl₃. Its own record lists a doubt.", "r²SCAN+rVV10": -0.88, "HSE06-D3(BJ)": -0.79, "rev-vdW-DF2": -0.64, "RPBE": 0.36, "ωB97M-V": -0.79}], "agreement": {"margin": 0.03, "all methods but RPBE": {"on_each_member's_sign": {"agree": 2, "disagree": 0}, "on_each_pair's_order": {"agree": 0, "disagree": 1}}, "all methods": {"on_each_member's_sign": {"agree": 0, "disagree": 2}, "on_each_pair's_order": {"agree": 0, "disagree": 1}}, "HSE06-D3(BJ) against r²SCAN+rVV10": {"on_each_member's_sign": {"agree": 2, "disagree": 0}, "on_each_pair's_order": {"agree": 0, "disagree": 1}, "mean_difference": 0.01, "mean_absolute_difference_as_percent_of_the_mean_size": 9.7, "mean_absolute_difference_in_changes_between_members_as_percent_of_their_mean_size": 145.5}, "rev-vdW-DF2 against r²SCAN+rVV10": {"on_each_member's_sign": {"agree": 2, "disagree": 0}, "on_each_pair's_order": {"agree": 1, "disagree": 0}, "mean_difference": 0.205, "mean_absolute_difference_as_percent_of_the_mean_size": 24.8, "mean_absolute_difference_in_changes_between_members_as_percent_of_their_mean_size": 63.6}, "ωB97M-V against r²SCAN+rVV10": {"on_each_member's_sign": {"agree": 2, "disagree": 0}, "on_each_pair's_order": {"agree": 1, "disagree": 0}, "mean_difference": 0.055, "mean_absolute_difference_as_percent_of_the_mean_size": 6.7, "mean_absolute_difference_in_changes_between_members_as_percent_of_their_mean_size": 63.6}, "RPBE against r²SCAN+rVV10": {"on_each_member's_sign": {"agree": 0, "disagree": 2}, "on_each_pair's_order": {"agree": 0, "disagree": 1}, "mean_difference": 1.11, "mean_absolute_difference_as_percent_of_the_mean_size": 134.5, "mean_absolute_difference_in_changes_between_members_as_percent_of_their_mean_size": 236.4}}}, {"quantity": "the reaction energy, in eV", "methods_and_checks": ["A model of a step in thermal atomic layer etching. Materials and reagents are varied systematically, so this pair needn't be a known or workable etch. A star marks what is bound to the surface. Each gas is the one written molecule, though some would condense or form dimers, as those of Al and Ga do strongly. Plane-wave PAW DFT on slabs in the DFT code, with no zero-point terms. A learned potential proposed the structures, r²SCAN+rVV10 converged them, and any other method is a single point on those. This sort missed our check against the temperatures at which chlorosilanes begin to exchange Cl for F on fluoride powders, which tests only an order. Over 14 cases, the path's highest point over the free reagent in r²SCAN+rVV10 put 16 of 22 like pairs (73%) in the measured order, where the mark was 75% and chance gives 50%. No other reagent or sort of surface was tested. Si(CH₃)₄, which doesn't react, lay above SiCl₄ on 5 of the 5 fluorides that have both values, where the mark was 5 of 6. No single step's measured barrier was found. RPBE has no dispersion term, so can put a state that dispersion binds, as it does a large adsorbed molecule, far too high. The methods' agreement is therefore also counted without it. A search with twice the effort and another seed led DFT to a highest saddle or a product over 0.1 eV lower in 8 of 28 repeated cases (by up to 1.19 eV), and to another sort of outcome in 3. On bare oxides alone, it found a lower one in 4 of 7. "], "members": [{"member": "MgF₂", "note": "F* + GeCl₄ → Cl* + GeFCl₃. Once the gas had left, the ligand moved to another atom. A first search with the ligand held on the reacting atom put it 0.5 eV higher in r²SCAN+rVV10.", "r²SCAN+rVV10": 0.42, "HSE06-D3(BJ)": 0.4, "rev-vdW-DF2": 0.53, "RPBE": 0.62, "ωB97M-V": 0.42}, {"member": "ZnF₂", "note": "F* + GeCl₄ → Cl* + GeFCl₃. The surface after is in the lowest form that was found with the ligand on that atom, and not the path's own. Its own record lists a doubt.", "r²SCAN+rVV10": -0.18, "rev-vdW-DF2": -0.17, "RPBE": 0.01, "HSE06-D3(BJ)": -0.13, "ωB97M-V": -0.19}], "agreement": {"margin": 0.03, "all methods but RPBE": {"on_each_member's_sign": {"agree": 2, "disagree": 0}, "on_each_pair's_order": {"agree": 1, "disagree": 0}}, "all methods": {"on_each_member's_sign": {"agree": 1, "disagree": 0, "too_close_to_tell": 1}, "on_each_pair's_order": {"agree": 1, "disagree": 0}}, "HSE06-D3(BJ) against r²SCAN+rVV10": {"on_each_member's_sign": {"agree": 2, "disagree": 0}, "on_each_pair's_order": {"agree": 1, "disagree": 0}, "mean_difference": 0.015, "mean_absolute_difference_as_percent_of_the_mean_size": 11.7, "mean_absolute_difference_in_changes_between_members_as_percent_of_their_mean_size": 11.7}, "rev-vdW-DF2 against r²SCAN+rVV10": {"on_each_member's_sign": {"agree": 2, "disagree": 0}, "on_each_pair's_order": {"agree": 1, "disagree": 0}, "mean_difference": 0.06, "mean_absolute_difference_as_percent_of_the_mean_size": 20.0, "mean_absolute_difference_in_changes_between_members_as_percent_of_their_mean_size": 16.7}, "ωB97M-V against r²SCAN+rVV10": {"on_each_member's_sign": {"agree": 2, "disagree": 0}, "on_each_pair's_order": {"agree": 1, "disagree": 0}, "mean_difference": -0.005, "mean_absolute_difference_as_percent_of_the_mean_size": 1.7, "mean_absolute_difference_in_changes_between_members_as_percent_of_their_mean_size": 1.7}, "RPBE against r²SCAN+rVV10": {"on_each_member's_sign": {"agree": 1, "disagree": 0, "too_close_to_tell": 1}, "on_each_pair's_order": {"agree": 1, "disagree": 0}, "mean_difference": 0.195, "mean_absolute_difference_as_percent_of_the_mean_size": 65.0, "mean_absolute_difference_in_changes_between_members_as_percent_of_their_mean_size": 1.7}}}]}